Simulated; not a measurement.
{"formula": "Nb2BP", "space_group": "P6_3/mmc", "property": "Bader charges", "method": {"name": "r²SCAN, with Bader's analysis of the density", "program": "our DFT code", "known_error": "In our tests on over 100 crystals, our DFT code's and VASP's mean charges of an element differed by 0.01 e in the median, and by about 0.3 e at most, in perchlorates, where our DFT code's match a calculation with all the electrons."}, "notes": ["A Bader charge is not an oxidation state: in a salt it's usually smaller, and in an alloy it also counts how the atoms share the space.", "Our own script averages the atoms' charges, and gives any maximum of the density on a bond between two like atoms of a non-metal or metalloid to those atoms.", "Electrons between the atoms, as in an electride, count as an atom's unless the density has a maximum there."], "values": {"mean_charges_e": {"Nb": 1.4, "B": -1.58, "P": -1.23}, "mean_basin_volumes_Å3": {"Nb": 12.7, "B": 12.6, "P": 18.6}}, "structure": {"cell": {"a": 3.346, "c": 11.69}, "sites": [["Nb", "4f", "1/3", "2/3", 0.6053], ["B", "2a", 0, 0, 0], ["P", "2c", "1/3", "2/3", 0.25]], "relaxed_in": "r²SCAN", "starting_structure": "a calculated one from the Open Quantum Materials Database"}, "ground_state": {"method": "r²SCAN", "program": "our DFT code", "energy_above_hull_meV_per_atom": 41, "magnetic_order": "none"}, "run_times": {"this_property": ["Our DFT code, r²SCAN single point with Bader charges (8 atoms, 1,125 k-points): 15 s on 4 vCPUs (AMD EPYC)."]}}